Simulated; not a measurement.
{"formula": "Li8CeO6", "space_group": "R-3", "property": "large polarons", "method": {"name": "r²SCAN, by Fröhlich's model and Feynman's solution of it, from the band masses, the Born charges and the vibrations at Γ", "program": "dft", "known_error": "In our tests on six simple semiconductors and halides, the electrons' coupling lay within 20% of the value that follows from measurements in five (listed by Devreese, arXiv:cond-mat/0004497) and was half of it in CuCl (whose measured phonon we took from memory), and holes, edges of d or f bands and compounds of Pb, Bi or Po weren't tested."}, "notes": ["A semilocal functional puts the empty 4f levels of Ce too low, which tends to make the screening too strong. An electron in those levels may really stay on one atom, which the model leaves out.", "Masses are in electron masses, at the polar phonons' energy from each band edge, and α is the Fröhlich coupling. The model leaves out short-range forces, which can trap a carrier whatever its α.", "Here k is in the reciprocal vectors of the cell that is given.", "The remaining notes are on the crystal's structure and ground state.", "The gap in r²SCAN is typically 20 to 30% too narrow, by our tests."], "values": {"electron_frohlich_coupling": null, "electron_polaron_binding_meV": null, "electron_polaron_mass_m_e": null, "hole_frohlich_coupling": 5.3, "hole_polaron_binding_meV": 426, "hole_polaron_mass_m_e": null, "mean_longitudinal_polar_phonon_meV": 74}, "structure": {"cell": {"a": 5.584, "c": 16.079}, "sites": [["Li", "6c", 0, 0, 0.3573], ["Li", "18f", 0.0195, 0.3109, 0.2093], ["Ce", "3a", 0, 0, 0], ["O", "18f", 0.0059, 0.3562, 0.7526]], "relaxed_in": "r²SCAN", "starting_structure": "a calculated one from the Materials Project"}, "ground_state": {"method": "r²SCAN", "program": "dft", "energy_above_hull_meV_per_atom": 16, "magnetic_order": "none"}, "notes_on_the_results": {"notes": ["ε∞ is 3.39 and ε₀ is 12.2, and 1/ε∞ − 1/ε₀, as a mean over directions, is 0.213. The longitudinal polar modes that screen most lie between 41 and 90 meV.", "Electrons, at a point near k = (0.65, −0.29, 0.37): by our interpolation, one of their bands is flat, or curves the other way, in some direction, so no mass is given, and the model isn't applied.", "Holes, at the zone-boundary point k = (0.5, 0, 0.5): the conductivity mass is 3.0, and α uses ⟨√m⟩² = 3.3. Summed over the polar modes, α is 5.30, and with a mean phonon of 74 meV the length √(ħ/2mω) is 4.0 Å. The polaron is bound by 426 meV, and its mass is 21. With the band's anisotropy, the coupling adds to the polaron's mass, to first order, as α = 7.21 would in a round band. By direction and band, the masses run from about 0.98 to 9.9 or more, so one mass stands for them only roughly. The polaron's mass counts as no value, since at so strong a coupling it rises steeply with any error in α, and the carrier may trap itself. Many carriers would lie further from the edge than the band was followed, so the conductivity mass and the polaron's mass are rough.", "Each band within 0.12 eV of an edge is calculated out to 0.4 Å⁻¹ from it, and interpolated smoothly between the calculated directions. The conductivity mass is from the carriers' mean squared speed in those bands, by Boltzmann's weights. Their kT is set to two fifths of the phonons' energy, so that a parabolic band's current would be carried at that energy.", "For the coupling and the range of masses, a band is taken as a parabola in each direction, which understates α and the polaron's mass where it flattens further out. Where it doesn't reach the phonons' energy, the parabola is fitted where it comes nearest to that, and is rough. In the coupling, a split-off band counts by its Boltzmann factor at 300 K, or is left out if it's over 0.04 eV away and flat in some direction. A polaron's mass is the conductivity mass times the factor that Feynman's whole solution gives for the ellipsoid that best fits its band."]}, "run_times": {"this_property": ["r²SCAN DFPT Γ-point phonons, permittivity and Born charges with their ground state (15 atoms, 100 k-points): 2.1 min on 16 vCPUs (AMD EPYC).", "r²SCAN single point with band energies, 2 runs (15 atoms, 4×4×4 k-mesh): 10 s (bands at 189 k-points) and 12 s (bands at 393 k-points) on 16 vCPUs (AMD EPYC).", "r²SCAN single point with band energies (15 atoms, 4×4×4 k-mesh, bands at 1 k-point): 6 s on 4 vCPUs (AMD EPYC).", "Together these used 40 vCPU-minutes."]}}